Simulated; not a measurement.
{"formula": "Ti8FeNi3", "space_group": "P4/mmm", "property": "electric field gradients and quadrupole couplings", "method": {"name": "r²SCAN", "program": "our DFT code", "known_error": "In our tests on 74 crystals, 83 quadrupole couplings of various elements lay typically 10% from the measured ones, and within 25% four times in five, though small ones can be far off."}, "notes": ["The gradients are for atoms at rest. Vzz is the tensor's principal value of largest size. A coupling is the size of eQVzz/h, for the isotope's tabulated quadrupole moment Q (Stone, IAEA, INDC(NDS)-0833, 2021). A site's number counts its element's sites in the structure's order.", "The remaining notes are on the crystal's structure and ground state.", "r²SCAN puts the magnetic metals Cr, Fe and Co too low in energy beside many of their compounds, so one that has been made can seem unstable, most of all where that element is among its competing phases."], "caution": "Some of these results are doubtful; see the notes after them.", "structure": {"cell": {"a": 2.983, "c": 19.328}, "sites": [["Ti", "2g", 0, 0, 0.1698], ["Ti", "2g", 0, 0, 0.3275], ["Ti", "2h", 0.5, 0.5, 0.0753], ["Ti", "2h", 0.5, 0.5, 0.421], ["Fe", "1a", 0, 0, 0], ["Ni", "1b", 0, 0, 0.5], ["Ni", "2h", 0.5, 0.5, 0.2487]], "relaxed_in": "r²SCAN", "starting_structure": "a guess, made by putting other elements into another crystal's structure, and relaxing or resizing it with learned potentials"}, "values": {"sites": {"Ti1": {"Vzz_1e21_V_per_m2": 1.39, "asymmetry": 0.0, "Vzz_axis": "along c", "isotope": "49Ti", "quadrupole_coupling_size_MHz": 8.33, "highest_NQR_line_MHz": 1.78}, "Ti2": {"Vzz_1e21_V_per_m2": 1.6, "asymmetry": 0.0, "Vzz_axis": "along c", "isotope": "49Ti", "quadrupole_coupling_size_MHz": 9.54, "highest_NQR_line_MHz": 2.04}, "Ti3": {"Vzz_1e21_V_per_m2": 1.66, "asymmetry": 0.0, "Vzz_axis": "along c", "isotope": "49Ti", "quadrupole_coupling_size_MHz": 9.94, "highest_NQR_line_MHz": 2.13}, "Ti4": {"Vzz_1e21_V_per_m2": 1.66, "asymmetry": 0.0, "Vzz_axis": "along c", "isotope": "49Ti", "quadrupole_coupling_size_MHz": 9.94, "highest_NQR_line_MHz": 2.13}, "Fe": {"Vzz_1e21_V_per_m2": -0.51, "asymmetry": 0.0}, "Ni1": {"Vzz_1e21_V_per_m2": -1.65, "asymmetry": 0.0, "isotope": "61Ni", "quadrupole_coupling_size_MHz": 6.46, "highest_NQR_line_MHz": 3.23}, "Ni2": {"Vzz_1e21_V_per_m2": -1.18, "asymmetry": 0.0, "isotope": "61Ni", "quadrupole_coupling_size_MHz": 4.63, "highest_NQR_line_MHz": 2.32}}}, "ground_state": {"method": "r²SCAN", "program": "our DFT code", "energy_above_hull_meV_per_atom": 19, "magnetic_order": "none"}, "notes_on_the_results": {"notes": ["The gradient at Ni1 and Ni2 is less sure than the known error says. In our repeats of gradients over 0.3 × 10²¹ V/m² that passed our other checks, our DFT code's and VASP's sizes differed by over a quarter at 17 of 48 sites of Ni and 12 of 44 of Ir, against 4% of all others.", "At Fe, Ni1 and Ni2, a coarser mesh of k-points may change the gradient by up to a quarter, or by 0.04 × 10²¹ V/m² where it is small."]}, "run_times": {"this_property": ["Our DFT code, r²SCAN single point with electric field gradients (12 atoms, 1,156 k-points): 19 s on 16 vCPUs (AMD EPYC).", "Our DFT code, r²SCAN single point with electric field gradients (12 atoms, 576 k-points): 32 s on 4 vCPUs (Intel Xeon).", "Together these used 7.2 vCPU-minutes."]}}